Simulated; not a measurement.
{"material": "amorphous SiO₂/largely crystalline HfO₂ with an oxide layer of Po", "family": "dipole layers between amorphous silica and largely crystalline hafnia", "design": {"dopant": "Po", "codopant": null, "share": 50}, "added_cations_1e14_per_cm2": {"Po": 7.26}, "method": "Learned potentials made this structure. NEP89 quenched the two films, and PET-MAD relaxed them, and then, with every mass set to 25 u, melted the middle of the stack at 5000 K, held it at 3200 K for 4.5 ps, cooled it to 1400 K in 9 ps and then to 100 K, and relaxed it. r²SCAN at 500 eV (PAW, Γ point, dipole correction) then relaxed it for up to 12 steps, towards 0.12 eV/Å. Atoms tagged 0 stayed where the potentials put them, and those tagged 2 moved as one body. The undoped stacks' and crystalline oxides' values were calculated beforehand in the DFT code, with the same PAW files. A threshold shift is the vacuum step of a blank, which is the same stack with a layer of HfO₂, less this stack's.", "check_against_measurements": "This method missed its check: for six elements, differences between mean shifts were 0.32 V off, where 0.25 was allowed and predicting no change gives 0.44. That supports a large change's direction, and not its size. The other quantities are unchecked. No measured shift was compared for Po.", "limits": "There is no silicon channel, gate metal or fixed charge, and the layer was put at the interface by hand. The potentials have no explicit long-range electrostatics. PET-MAD's energies favour large dipoles more than r²SCAN's do, so it probably exaggerates differences between layers. The slab's free faces can set its gap. The melt's height is fixed by an assumed volume for each oxide, which the added thickness mostly repeats.", "note": "This is one small glass. Its step scatters from glass to glass by 0.6 to 1.2 V, depending on the layer, so only the mean of many is a prediction. A state's shares are as the DFT code divides it among the atoms, and another division would give other shares.", "zero_of_the_shifts": "The blank only adds HfO₂ to HfO₂, which should shift nothing, yet its vacuum step lies 0.26 ± 0.05 V from that of the stack with no layer, for an unknown cause. So the zero of these shifts is unsure by about that much, and those from the blank were mostly more negative than the measured ones.", "threshold_shift_of_all_cells_V": {"mean": -0.785, "standard_error": 0.059, "cells": 126, "mean_from_the_stack_with_no_layer": -0.517}, "r2SCAN": {"vacuum_step_hafnia_less_silica_eV": -0.642, "slab_gap_eV": 1.662, "highest_filled_state_shares": {"Si": 0.0, "O": 0.3, "Hf": 0.01, "Po": 0.69}, "lowest_empty_state_shares": {"Si": 0.01, "O": 0.5, "Hf": 0.07, "Po": 0.43}, "threshold_shift_V": -0.902, "largest_force_left_eV_per_angstrom": 0.154, "dopants": {"Po": {"effective_coordination_number": 3.92, "oxygen_bond_angstrom": 2.136, "share_of_its_oxygens_on_Si": 0.38, "share_of_its_oxygens_on_Hf": 0.59}}, "Si_O_Si_bridges": 39, "oxygens_on_one_Si": 18, "O_O_bonds": 1}, "structure_from_the_learned_potentials": {"cell_angstrom": [10.5, 10.5, 30.0], "elements": "Si O Si Si Si O O O O Si O O Si O O O O O Si O O Si O O Si Si O Si O Si O O O O Si O O Si O Si O O O Si Si O Si Si Si O Si O O O Si O O O O O O O O Si O O O O O Si O O Hf O Hf O O O O O O Hf O O O Hf Hf O Hf O O Hf Hf Hf O O Hf O Hf O O Hf Hf Hf O Hf O O O Hf O O Hf Hf Hf O O O O O O Hf O O Hf O O O O O O O O O O Hf O O Hf Hf O O O O Po O O O O O O O O Po O Po Po Po O O O O Po O O Po Po O", "tags": "000010011100010000011100110110011101101110000110110000111001101111001000221212122212212122222111211121122122221122122121122111222221111112111111111111111111111111111111", "positions_angstrom": [[8.664, 9.329, 6.487], [10.185, 8.838, 6.426], [7.684, 6.596, 6.34], [7.259, 2.282, 8.766], [8.92, 8.543, 11.458], [2.057, 10.131, 6.408], [5.978, 1.662, 7.972], [2.854, 5.853, 12.002], [5.021, 7.455, 12.434], [2.828, 2.372, 9.35], [9.453, 3.037, 5.493], [3.985, 9.291, 7.884], [4.941, 5.082, 6.513], [10.312, 0.171, 9.618], [10.035, 4.465, 7.742], [1.264, 8.725, 8.472], [8.048, 9.364, 8.007], [1.68, 3.224, 8.54], [7.469, 8.053, 8.807], [1.453, 9.723, 16.429], [3.706, 7.392, 10.007], [9.092, 5.481, 15.784], [6.226, 5.941, 5.997], [8.746, 0.332, 5.877], [5.255, 4.421, 9.472], [4.16, 6.581, 11.374], [8.416, 2.32, 7.651], [9.229, 0.889, 10.618], [4.103, 3.306, 9.606], [5.539, 1.998, 6.427], [4.389, 0.881, 6.156], [8.228, 2.17, 14.184], [10.318, 8.228, 10.67], [7.819, 1.339, 9.954], [3.386, 0.126, 7.198], [2.718, 1.576, 10.811], [0.398, 4.7, 10.196], [2.026, 5.938, 6.361], [8.86, 10.192, 11.693], [0.074, 10.321, 17.025], [6.724, 3.702, 9.375], [6.88, 1.986, 5.504], [7.811, 8.13, 5.739], [4.512, 8.522, 9.185], [0.859, 4.606, 8.656], [9.939, 2.264, 11.14], [3.238, 0.014, 11.075], [1.22, 8.806, 6.85], [10.178, 3.856, 11.399], [5.205, 5.42, 10.759], [9.922, 4.499, 6.114], [8.8, 5.603, 5.718], [1.813, 5.718, 7.962], [5.887, 7.891, 8.666], [6.691, 2.562, 13.925], [0.701, 3.978, 12.658], [9.992, 1.107, 16.299], [4.932, 5.23, 8.117], [3.539, 5.602, 5.895], [1.944, 9.603, 10.832], [9.587, 9.051, 17.205], [0.9, 5.006, 5.597], [4.525, 9.833, 10.275], [0.704, 9.316, 9.855], [7.761, 8.139, 10.371], [8.664, 7.629, 12.731], [4.967, 3.49, 6.203], [1.839, 7.519, 6.108], [4.903, 5.51, 15.77], [8.409, 1.913, 6.08], [7.998, 6.759, 7.955], [3.024, 1.074, 8.441], [6.187, 5.28, 22.981], [7.299, 3.53, 22.69], [5.016, 0.248, 16.909], [10.02, 0.028, 22.493], [5.564, 4.564, 18.375], [7.63, 1.781, 24.504], [3.848, 1.204, 15.517], [4.821, 1.778, 24.456], [10.019, 3.523, 22.489], [3.523, 0.028, 24.079], [3.45, 5.77, 20.128], [2.051, 0.027, 22.687], [7.301, 0.033, 22.691], [4.565, 0.03, 20.361], [0.936, 1.778, 22.97], [8.168, 6.032, 17.005], [0.937, 8.778, 22.972], [2.379, 8.779, 24.502], [2.378, 1.78, 24.496], [8.775, 3.528, 24.077], [0.937, 5.276, 22.971], [9.944, 3.53, 20.368], [7.175, 0.582, 16.888], [6.402, 3.835, 12.964], [6.188, 8.782, 22.979], [9.542, 3.965, 16.108], [10.124, 6.839, 20.314], [8.757, 5.112, 20.08], [4.771, 0.031, 22.496], [4.902, 7.249, 20.36], [4.834, 3.703, 16.705], [8.774, 0.03, 24.079], [7.632, 5.279, 24.507], [8.4, 2.28, 16.197], [10.073, 1.779, 24.449], [4.822, 5.279, 24.455], [2.05, 7.028, 22.689], [6.185, 1.781, 22.98], [8.284, 10.221, 19.31], [8.19, 5.525, 14.444], [3.524, 7.027, 24.081], [3.521, 3.528, 24.079], [2.044, 1.879, 19.005], [10.018, 7.027, 22.489], [4.821, 8.778, 24.452], [5.788, 10.195, 18.766], [2.378, 5.278, 24.501], [0.6, 6.521, 18.578], [2.744, 6.711, 17.046], [8.777, 7.028, 24.08], [7.631, 8.784, 24.506], [3.081, 3.534, 18.099], [7.084, 1.484, 19.019], [8.725, 1.885, 20.336], [4.77, 7.028, 22.496], [10.073, 5.276, 24.446], [4.77, 3.528, 22.497], [2.05, 3.53, 22.684], [10.073, 8.773, 24.448], [0.748, 1.741, 20.788], [6.038, 5.351, 20.786], [5.236, 9.176, 14.966], [3.233, 0.267, 18.314], [7.312, 5.56, 18.755], [3.304, 1.668, 20.465], [7.299, 7.032, 22.696], [4.129, 7.285, 15.613], [9.952, 0.158, 20.391], [6.004, 7.128, 18.698], [0.306, 8.772, 20.72], [0.577, 3.39, 18.736], [8.433, 7.454, 19.35], [2.241, 2.803, 13.703], [5.26, 2.017, 17.878], [5.912, 8.886, 20.976], [3.412, 2.572, 15.527], [2.676, 7.452, 14.333], [3.666, 10.389, 12.643], [8.814, 4.656, 11.673], [2.207, 4.664, 14.637], [7.834, 3.097, 18.059], [5.584, 9.734, 13.045], [6.303, 2.955, 15.506], [7.361, 5.686, 12.642], [1.368, 6.192, 13.492], [7.668, 8.802, 17.963], [5.832, 1.286, 13.408], [0.054, 6.24, 15.619], [5.999, 1.594, 20.73], [3.518, 8.717, 20.047], [2.363, 8.727, 18.115], [0.654, 5.196, 20.937], [4.14, 8.767, 17.069], [4.435, 4.023, 20.124], [1.306, 5.134, 17.3], [0.518, 0.356, 18.591]]}, "structure_after_r2SCAN": {"cell_angstrom": [10.5, 10.5, 30.0], "elements": "Si O Si Si Si O O O O Si O O Si O O O O O Si O O Si O O Si Si O Si O Si O O O O Si O O Si O Si O O O Si Si O Si Si Si O Si O O O Si O O O O O O O O Si O O O O O Si O O Hf O Hf O O O O O O Hf O O O Hf Hf O Hf O O Hf Hf Hf O O Hf O Hf O O Hf Hf Hf O Hf O O O Hf O O Hf Hf Hf O O O O O O Hf O O Hf O O O O O O O O O O Hf O O Hf Hf O O O O Po O O O O O O O O Po O Po Po Po O O O O Po O O Po Po O", "tags": "000010011100010000011100110110011101101110000110110000111001101111001000221212122212212122222111211121122122221122122121122111222221111112111111111111111111111111111111", "positions_angstrom": [[8.664, 9.329, 6.487], [10.185, 8.838, 6.426], [7.684, 6.596, 6.34], [7.259, 2.282, 8.766], [8.928, 8.605, 11.46], [2.057, 10.131, 6.408], [5.978, 1.662, 7.972], [2.918, 5.868, 11.971], [5.108, 7.482, 12.354], [2.828, 2.372, 9.353], [9.453, 3.037, 5.493], [3.985, 9.291, 7.884], [4.941, 5.082, 6.513], [10.37, 0.215, 9.645], [10.035, 4.465, 7.742], [1.264, 8.725, 8.472], [8.048, 9.364, 8.007], [1.68, 3.224, 8.54], [7.469, 8.053, 8.807], [1.675, 9.737, 16.307], [3.711, 7.389, 9.989], [9.295, 5.548, 15.725], [6.226, 5.941, 5.997], [8.746, 0.332, 5.877], [5.263, 4.416, 9.468], [4.218, 6.586, 11.344], [8.416, 2.32, 7.651], [9.263, 0.948, 10.62], [4.109, 3.302, 9.597], [5.539, 1.998, 6.427], [4.389, 0.881, 6.156], [8.474, 2.261, 14.048], [10.333, 8.274, 10.695], [7.836, 1.34, 9.941], [3.386, 0.126, 7.198], [2.732, 1.558, 10.795], [0.445, 4.746, 10.189], [2.026, 5.938, 6.361], [8.877, 10.249, 11.682], [0.296, 10.339, 16.896], [6.73, 3.702, 9.357], [6.88, 1.986, 5.504], [7.811, 8.13, 5.739], [4.512, 8.522, 9.185], [0.859, 4.606, 8.656], [9.928, 2.352, 11.109], [3.281, 0.02, 11.076], [1.22, 8.806, 6.85], [10.192, 3.944, 11.407], [5.257, 5.426, 10.737], [9.922, 4.499, 6.114], [8.8, 5.603, 5.718], [1.813, 5.718, 7.962], [5.887, 7.891, 8.666], [6.907, 2.559, 13.817], [0.68, 4.093, 12.671], [10.209, 1.139, 16.203], [4.932, 5.23, 8.117], [3.539, 5.602, 5.895], [1.995, 9.591, 10.836], [9.792, 9.086, 17.072], [0.9, 5.006, 5.597], [4.557, 9.834, 10.259], [0.736, 9.337, 9.87], [7.782, 8.168, 10.361], [8.603, 7.746, 12.746], [4.967, 3.49, 6.203], [1.839, 7.519, 6.108], [5.131, 5.549, 15.596], [8.409, 1.913, 6.08], [7.998, 6.759, 7.955], [3.024, 1.074, 8.441], [6.447, 5.341, 22.834], [7.559, 3.591, 22.543], [5.265, 0.297, 16.781], [10.28, 0.089, 22.346], [5.808, 4.62, 18.228], [7.889, 1.842, 24.357], [4.136, 1.281, 15.43], [5.08, 1.839, 24.309], [10.279, 3.584, 22.342], [3.783, 0.088, 23.932], [3.706, 5.779, 20.008], [2.311, 0.088, 22.54], [7.56, 0.093, 22.544], [4.814, 0.082, 20.234], [1.195, 1.838, 22.823], [8.343, 6.137, 16.9], [1.197, 8.838, 22.825], [2.639, 8.84, 24.355], [2.638, 1.841, 24.349], [9.035, 3.589, 23.93], [1.197, 5.337, 22.824], [10.207, 3.582, 20.221], [7.423, 0.634, 16.757], [6.554, 3.826, 12.871], [6.448, 8.843, 22.832], [9.78, 4.047, 16.074], [10.367, 6.889, 20.177], [9.02, 5.151, 19.929], [5.031, 0.091, 22.349], [5.11, 7.298, 20.226], [5.062, 3.739, 16.573], [9.034, 0.091, 23.932], [7.891, 5.34, 24.36], [8.649, 2.331, 16.064], [10.333, 1.84, 24.302], [5.081, 5.34, 24.308], [2.309, 7.088, 22.542], [6.445, 1.842, 22.833], [8.526, 10.25, 19.197], [8.45, 5.516, 14.347], [3.783, 7.088, 23.934], [3.781, 3.588, 23.932], [2.294, 1.941, 18.849], [10.278, 7.088, 22.342], [5.081, 8.838, 24.305], [6.034, 10.251, 18.641], [2.638, 5.338, 24.354], [0.802, 6.593, 18.426], [2.986, 6.748, 16.952], [9.037, 7.089, 23.933], [7.891, 8.845, 24.359], [3.339, 3.601, 18.006], [7.342, 1.526, 18.885], [8.987, 1.935, 20.192], [5.03, 7.089, 22.349], [10.333, 5.337, 24.299], [5.03, 3.589, 22.35], [2.31, 3.59, 22.537], [10.333, 8.834, 24.301], [1.014, 1.79, 20.633], [6.314, 5.424, 20.634], [5.483, 9.166, 14.813], [3.463, 0.322, 18.18], [7.521, 5.621, 18.676], [3.577, 1.784, 20.302], [7.559, 7.092, 22.549], [4.336, 7.319, 15.503], [10.198, 0.212, 20.252], [6.223, 7.207, 18.563], [0.562, 8.827, 20.555], [0.815, 3.429, 18.575], [8.643, 7.502, 19.262], [2.289, 2.796, 13.65], [5.496, 2.069, 17.76], [6.156, 8.935, 20.822], [3.635, 2.623, 15.451], [2.856, 7.458, 14.265], [3.785, 10.426, 12.623], [8.837, 4.814, 11.549], [2.26, 4.703, 14.657], [8.069, 3.135, 17.926], [5.697, 9.748, 12.916], [6.532, 2.964, 15.387], [7.43, 5.701, 12.664], [1.508, 6.191, 13.478], [7.899, 8.827, 17.872], [6.134, 1.228, 13.298], [0.244, 6.328, 15.582], [6.239, 1.66, 20.58], [3.74, 8.786, 19.92], [2.595, 8.803, 17.983], [0.91, 5.251, 20.783], [4.368, 8.829, 16.939], [4.693, 4.042, 19.97], [1.516, 5.209, 17.154], [0.771, 0.372, 18.454]]}, "run_times": ["melt and quench of 2 cells with the learned potential PET-MAD, 64 runs (168 atoms): 2,073 to 5,626 s each on 4 vCPUs (AMD EPYC, Intel Xeon).", "r²SCAN relaxation, 128 runs (168 atoms): 518 to 2,267 s each on 16 vCPUs (AMD EPYC, Intel Xeon).", "HSE06 single point, 4 runs (168 atoms): 678 to 897 s each on 16 vCPUs (AMD EPYC)."]}